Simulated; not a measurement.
{"formula": "LaCuOS", "space_group": "P4/nmm", "property": "band gap", "method": {"name": "HSE06, without phonons or spin–orbit coupling, but for the values that name the coupling", "program": "dft", "known_error": "In our tests on 80 compounds of Cu or Ag, HSE06 missed the measured gap by 0.35 eV on average, and was usually too narrow."}, "values": {"band_gap_eV": 2.89, "gap_type": "direct", "valence_top_at": "Γ", "conduction_bottom_at": "Γ", "least_direct_gap_eV": 2.89, "band_gap_with_spin_orbit_eV": 2.89}, "measured": ["The measured band gap is 3.21 eV, as the free exciton's emission peak, at 300 K, by photoluminescence, on an epitaxial film, taken here to be of the form with space group P4/nmm (Hiramatsu et al., Journal of Applied Physics, 2003).", "A measured gap includes the effects of vibrations and of spin–orbit coupling, which usually narrow it, and an optical one is lower again by the exciton's binding. Where the gap is indirect, a value that isn't said to be direct or indirect may be the lowest direct gap.", "Measured: band gap 3.14 eV (tetragonal, direct).", "Measured: band gap 3.1 eV.", "Measured: band gap 3.14 eV (tetragonal layered LaCuOS-type, powder, optical absorption edge).", "Measured: band gap 3.1 eV (ZrCuSiAs type)."], "structure": {"origin_choice": 2, "cell": {"a": 3.98, "c": 8.535}, "sites": [["La", "2c", 0.25, 0.25, 0.3515], ["Cu", "2a", 0.75, 0.25, 0], ["O", "2b", 0.75, 0.25, 0.5], ["S", "2c", 0.25, 0.25, 0.8418]], "relaxed_in": "r²SCAN", "starting_structure": "a measured one from the Crystallography Open Database"}, "ground_state": {"method": "r²SCAN", "program": "dft", "energy_above_hull_meV_per_atom": 0, "band_gap_eV": 1.93, "magnetic_order": "none"}, "notes_on_the_results": {"notes": ["Spin–orbit coupling doesn't change the gap in r²SCAN on this structure, and so is taken not to change HSE06's."]}, "run_times": {"this_property": ["HSE06 single point (8 atoms, 64 k-points): 19 s on 16 vCPUs (AMD EPYC).", "r²SCAN+SOC single point with band energies (8 atoms, 64 k-points, with a search for the band edges): 33 s on 16 vCPUs (Intel Xeon).", "Together these used 14 vCPU-minutes.", "Of these, the runs added for a study of the band edges with spin–orbit coupling used 8.8 vCPU-minutes."]}}